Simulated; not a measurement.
{"formula": "TiV2Pd8", "space_group": "C2/m", "property": "plasma frequency and Fermi velocity", "method": {"name": "r²SCAN", "program": "The DFT code and BoltzTraP2 26.3.1", "known_error": "In our tests on 28 metals, its plasma frequencies missed the measured ones by 13% in the median and were mostly too high, most of all in the magnets Fe and FeSn, at 1.7 and 2.6 times the measured."}, "notes": ["BoltzTraP2 interpolated the bands from 2722 irreducible k-points. The sums over the Fermi surface are at 300 K, without spin–orbit coupling. The plasma frequency is Drude's, unscreened. All electrons are taken to have one mean free path λ, which isn't calculated. Correlations that make electrons heavier are left out.", "These are the figures of the magnetic order that is given, and can change much with that order.", "The remaining notes are on the crystal's structure and ground state.", "A non-collinear magnetic order, of which none was calculated, may be lower.", "r²SCAN can give a metal moments that are too large, or that the real one lacks, and can choose the wrong order."], "structure": {"cell": {"a": 13.945, "b": 3.917, "c": 6.178, "beta": 106.41}, "sites": [["Ti", "2a", 0, 0, 0], ["V", "4i", 0.2765, 0, 0.3554], ["Pd", "4i", 0.0981, 0, 0.4539], ["Pd", "4i", 0.1805, 0, 0.9172], ["Pd", "4i", 0.3595, 0, 0.8087], ["Pd", "4i", 0.4557, 0, 0.2685]], "relaxed_in": "r²SCAN", "starting_structure": "a calculated one from the Alexandria database"}, "values": {"plasma_frequency_eV": 1.94, "rms_fermi_velocity_1e5_m_per_s": 1.69, "resistivity_times_mean_free_path_1e-16_ohm_m2": 24.1, "lowest_plasma_frequency_eV": 1.8, "highest_plasma_frequency_eV": 2.09, "resistivity_times_mean_free_path_along_best_axis_1e-16_ohm_m2": 20.9, "resistivity_times_mean_free_path_along_worst_axis_1e-16_ohm_m2": 28.2}, "ground_state": {"method": "r²SCAN", "program": "dft", "energy_above_hull_meV_per_atom": 45, "magnetic_order": "antiferromagnetic"}, "notes_on_the_results": {"notes": ["The plasma frequency is 2.09 eV at 11° from the normal to the bc plane, 1.91 along b and 1.80 at 11° from c, with a root mean square of 1.94. On their own k-mesh, these sums have 0.74 states per eV and atom at the Fermi level.", "The resistivity times λ is 20.9 × 10⁻¹⁶ Ω m² at 7° from the normal to the bc plane, 24.3 along b and 28.2 at 7° from c, with a harmonic mean of 24.1."]}, "run_times": {"this_property": ["r²SCAN single point with band energies, 24 runs (22 atoms, 320 k-points, spin-polarised): from 97 s (bands at 183 k-points) to 6.0 min (bands at 248 k-points) on 16 vCPUs, summing to 68 min.", "BoltzTraP2, band interpolation and Boltzmann transport, 4 runs (22 atoms, 24 bands): from 7 s (128 irreducible k-points) to 64 s (2,722 irreducible k-points) on 4 vCPUs (AMD EPYC), summing to 91 s.", "Together these used 18 vCPU-hours."]}}